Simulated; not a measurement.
{"formula": "CdS", "space_group": "P6_3mc", "property": "surface energy and band edges", "of": {"face": "(1 1 -2 0)", "termination": "CdS, with CdS at 2.07 Å beneath it as cut"}, "method": {"name": "r²SCAN+rVV10 on a slab, with HSE06 for the band edges that are marked so", "program": "dft", "known_error": "In our tests on ten faces, ionisation energies were on average 0.4 eV off in HSE06 and 0.8 in r²SCAN, and up to 1.1 and 1.7 too low (MgO), and seven faces' affinities 0.3 and 0.4 eV off on average, and up to 0.9 and 1.2; the surface energy is untested."}, "notes": ["The cut breaks 8.3 Cd–S (2.53 Å) bonds per nm², for the two new faces together.", "The slab is bare and stoichiometric. A learned potential (PET-OMat) chose its cut and starting positions, from which r²SCAN+rVV10 relaxed it, with its middle held. A reconstruction may have been missed.", "The remaining notes are on the crystal's structure and ground state.", "A crystal with this formula and space group has been made, but this one began from another, predicted structure, and needn't have the same arrangement of atoms.", "The gap in r²SCAN+rVV10 is typically 20 to 30% too narrow, by our tests."], "structure": {"cell": {"a": 4.139, "c": 20.245}, "sites": [["Cd", "2a", 0, 0, 0], ["Cd", "2b", "1/3", "2/3", 0.1665], ["Cd", "2b", "1/3", "2/3", 0.8332], ["S", "2a", 0, 0, 0.1252], ["S", "2b", "1/3", "2/3", 0.2917], ["S", "2b", "1/3", "2/3", 0.9584]], "relaxed_in": "r²SCAN+rVV10", "starting_structure": "a calculated one from the Alexandria database", "slab": {"atoms": 96, "thickness_A": 16.6, "surface_cell": {"a": 7.17, "b": 20.24, "gamma": 90.0}}}, "values": {"surface_energy_J_per_m2": 0.57, "ionisation_energy_eV": 6.33, "electron_affinity_eV": 4.79, "ionisation_energy_hse06_eV": 6.69, "electron_affinity_hse06_eV": 4.52, "gap_at_face_eV": 1.54, "tensile_surface_stress_averaged_over_directions_N_per_m": 0.2, "outer_atoms_move_out_from_slab_middle_A": {"Cd": -0.46, "S": 0.16}}, "measured": ["Measured on CdS (wurtzite, P63mc): electron affinity 4.73 eV.", "Measured on CdS (phase not stated): ionisation energy 7.26 eV (photothreshold)."], "ground_state": {"method": "r²SCAN+rVV10", "program": "dft", "energy_above_hull_meV_per_atom": 0, "magnetic_order": "none"}, "run_times": {"this_property": ["The learned potential PET-OMat, first guess at the structure, which DFT may not use (12 atoms): 9 s on 4 vCPUs (AMD EPYC).", "The learned potential PET-OMat, screening and relaxations of candidate slabs, 3 runs (at most 128 atoms): from 89 s (1 face) to 5.2 min (13 faces) on 16 vCPUs (AMD EPYC), summing to 10 min.", "r²SCAN+rVV10 relaxation in a fixed cell, 11 runs (cell with vacuum): from 29 s (36 atoms, 4 k-points, 5 steps) to 2.4 min (144 atoms, 2 k-points, 5 steps) on 16 vCPUs (AMD EPYC), summing to 14 min.", "r²SCAN+rVV10 single point, 15 runs: from 19 s (12 atoms, 150 k-points) to 3.0 min (144 atoms, 6 k-points, cell with vacuum) on 16 vCPUs (AMD EPYC), summing to 15 min.", "r²SCAN+rVV10 single point, 5 runs: from 13 s (12 atoms, 36 k-points) to 62 s (36 atoms, 4 k-points, cell with vacuum) on 4 vCPUs (AMD EPYC), summing to 3.1 min.", "r²SCAN+rVV10 single point with band energies, 5 runs (cell with vacuum): from 2.2 min (60 atoms, 14 k-points, bands at 15 k-points) to 7.3 min (144 atoms, 6 k-points, bands at 9 k-points) on 16 vCPUs (AMD EPYC), summing to 21 min.", "r²SCAN+rVV10 single point with band energies, 2 runs (12 atoms, bands at 1 k-point): 11 s (25 k-points) and 17 s (72 k-points) on 4 vCPUs (AMD EPYC).", "HSE06 single point (12 atoms, 72 k-points): 38 s on 16 vCPUs (AMD EPYC).", "HSE06 single point, 5 runs (cell with vacuum): from 1.9 min (36 atoms, 4 k-points) to 7.1 min (96 atoms, 2 k-points) on 16 vCPUs, summing to 21 min.", "Together these used 22 vCPU-hours.", "These runs were for 5 cuts of its faces together."]}}